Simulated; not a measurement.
{"formula": "C6H4BCl3N2Se", "space_group": "C2/m", "property": "electric field gradients and quadrupole couplings", "method": {"name": "r²SCAN+rVV10", "program": "dft", "known_error": "In our tests on 74 crystals, 83 quadrupole couplings of various elements lay typically 10% from the measured ones, and within 25% four times in five, though small ones can be far off."}, "notes": ["The gradients are for atoms at rest. Vzz is the tensor's principal value of largest size. A coupling is the size of eQVzz/h, for the isotope's tabulated quadrupole moment Q (Stone, IAEA, INDC(NDS)-0833, 2021). A site's number counts its element's sites in the structure's order.", "Our tests had no ²H, and no ¹⁴N in a molecule. Where water or a CH₃, NH₃ or NH₄ group turns, a measured coupling is an average, and can be far smaller."], "caution": "The crystal's structure or ground state is in some doubt; see the notes after the results.", "structure": {"cell": {"a": 15.213, "b": 7.127, "c": 9.992, "beta": 118.51}, "sites": [["C", "4i", 0.129, 0, 0.4302], ["C", "4i", 0.1479, 0, 0.3044], ["C", "4i", 0.2087, 0, 0.5738], ["C", "4i", 0.2498, 0, 0.3311], ["C", "4i", 0.3086, 0, 0.5985], ["C", "4i", 0.3304, 0, 0.4803], ["H", "4i", 0.0529, 0, 0.411], ["H", "4i", 0.1951, 0, 0.6707], ["H", "4i", 0.3698, 0, 0.7143], ["H", "4i", 0.4068, 0, 0.5007], ["B", "4i", 0.351, 0, 0.1831], ["N", "4i", 0.0769, 0, 0.1585], ["N", "4i", 0.2556, 0, 0.201], ["Se", "4i", 0.1306, 0, 0.0366], ["Cl", "4i", 0.3098, 0, 0.9751], ["Cl", "8j", 0.0741, 0.2878, 0.7262]], "relaxed_in": "r²SCAN+rVV10", "starting_structure": "a measured one from the Crystallography Open Database"}, "values": {"sites": {"C1": {"Vzz_1e21_V_per_m2": 2.66, "asymmetry": 0.5}, "C2": {"Vzz_1e21_V_per_m2": -2.33, "asymmetry": 0.72}, "C3": {"Vzz_1e21_V_per_m2": 3.33, "asymmetry": 0.18}, "C4": {"Vzz_1e21_V_per_m2": -2.75, "asymmetry": 0.54}, "C5": {"Vzz_1e21_V_per_m2": 3.58, "asymmetry": 0.11}, "C6": {"Vzz_1e21_V_per_m2": 2.53, "asymmetry": 0.62}, "H1": {"Vzz_1e21_V_per_m2": 2.93, "asymmetry": 0.06, "isotope": "2H", "quadrupole_coupling_size_MHz": 0.202, "highest_NQR_line_MHz": 0.155}, "H2": {"Vzz_1e21_V_per_m2": 2.85, "asymmetry": 0.07, "isotope": "2H", "quadrupole_coupling_size_MHz": 0.197, "highest_NQR_line_MHz": 0.151}, "H3": {"Vzz_1e21_V_per_m2": 2.83, "asymmetry": 0.05, "isotope": "2H", "quadrupole_coupling_size_MHz": 0.196, "highest_NQR_line_MHz": 0.149}, "H4": {"Vzz_1e21_V_per_m2": 2.87, "asymmetry": 0.08, "isotope": "2H", "quadrupole_coupling_size_MHz": 0.198, "highest_NQR_line_MHz": 0.153}, "B": {"Vzz_1e21_V_per_m2": -0.35, "asymmetry": 0.57, "isotope": "11B", "quadrupole_coupling_size_MHz": 0.346, "highest_NQR_line_MHz": 0.182}, "N1": {"Vzz_1e21_V_per_m2": -7.29, "asymmetry": 0.09, "isotope": "14N", "quadrupole_coupling_size_MHz": 3.6, "highest_NQR_line_MHz": 2.79}, "N2": {"Vzz_1e21_V_per_m2": 3.37, "asymmetry": 0.5, "isotope": "14N", "quadrupole_coupling_size_MHz": 1.67, "highest_NQR_line_MHz": 1.46}, "Se": {"Vzz_1e21_V_per_m2": 47.7, "asymmetry": 0.61}, "Cl1": {"Vzz_1e21_V_per_m2": 20.7, "asymmetry": 0.12, "Vzz_axis": "towards a neighbouring B", "isotope": "35Cl", "quadrupole_coupling_size_MHz": 40.8, "highest_NQR_line_MHz": 20.4}, "Cl2": {"Vzz_1e21_V_per_m2": 22.0, "asymmetry": 0.01, "Vzz_axis": "towards a neighbouring B", "isotope": "35Cl", "quadrupole_coupling_size_MHz": 43.5, "highest_NQR_line_MHz": 21.7}}}, "ground_state": {"method": "r²SCAN+rVV10", "program": "dft", "energy_above_hull_meV_per_atom": 269, "magnetic_order": "none"}, "notes_on_the_results": {"notes": ["By Löwdin's projections, Cl1's p orbital along the axis of Vzz holds 1.50 electrons, and the two across it 1.92 each on average; Cl2's p orbital along the axis of Vzz holds 1.49 electrons, and the two across it 1.92 each on average. These counts move charge from anions to cations, so they compare only between sites with like neighbours, and to about 0.03 electron. In our tests such counts followed large changes of a gradient, but not always those of about 10%.", "The remaining notes are on the crystal's structure and ground state.", "In our tests on crystals of molecules, so narrow a gap in r²SCAN+rVV10 was typically 25 to 40% narrower than HSE06's, which may itself be too narrow."]}, "run_times": {"this_property": ["r²SCAN+rVV10 single point with electric field gradients (34 atoms, 100 k-points): 18 s on 16 vCPUs (AMD EPYC).", "r²SCAN+rVV10 single point (34 atoms, 100 k-points): 27 s on 16 vCPUs (AMD EPYC).", "Together these used 12 vCPU-minutes."]}}